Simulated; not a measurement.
{"subject": "Segregation of W to the coincidence interface of Mo(110) with Ta-terminated WC-type TaN(0001)", "series": ["Guests at the coincidence interface of Mo(110) with Ta-terminated WC-type TaN(0001), in which the guest changes", "W at the interfaces of Mo (bcc), in which the other material or the faces that meet changes"], "method": "Plane-wave PAW r²SCAN, at a cutoff of 510 eV, with no spin–orbit coupling, zero-point energy or entropy. The periodic cell has 188 sites and one guest for every 1.05 nm² of the interface, 7.7 Å from its images. Its size is fixed, and its second interface, whose atoms are held, is 13.5 Å away across the Mo. The learned potential PET-MAD proposed forms at the interface from 45 starts. r²SCAN relaxed 16 of those forms, mostly the likeliest to be lowest. The perfect crystal, in a cell of 128 sites, was searched likewise. The starts had the guest both on sites and in holes, and an atom that it replaces goes to the perfect crystal. A guest beside a vacancy wasn't tried, and a large one may lie lower there. Nor was it tried on the sites of the TaN or inside that, where it may lie lower. Relaxations ran to 0.015 eV/Å, looser than the program's default, on 3 k-points with a Gaussian smearing of 0.25 eV. Each energy is a single point on 23 k-points, at a smearing of 0.15 eV, with a search for lower electronic states, extrapolated to no smearing. In those the program solves a few k-points and interpolates to the rest, which isn't its default, and the search's trials take a coarser mesh. The other cells' meshes are about as dense. The other methods are such single points on r²SCAN's lowest structures, scaled to their own volume of Mo: PBEsol (480 eV, lengths × 0.9932) and RPBE (480 eV, lengths × 1.008). Neighbours are an element's atoms up to 1.25 times as far as its nearest. A segregation energy is a form's energy less that of the guest's lowest form in the perfect crystal, so a negative one means that the interface binds it. Whether the guest would dissolve or precipitate isn't tested.", "known_errors": "In our tests on 6 cases at interfaces, twice the area moved the lowest segregation energy by 0.04 eV on average (8% of the mean size, and at most 0.11 eV), and the change in the work of separation by 0.07 eV on average (8% of the mean size, and at most 0.18 eV). Harder searches on other potentials found a form over 0.05 eV lower, in the bulk or at the interface, in none of 20 random cases, and on the faces in 4 of 20. None of those tests had a compound wire or SiO2. ", "lab_check": "Too few measurements could be compared to pass or fail our segregation energies at interfaces. Against the only one, a loosely measured enthalpy at Al's interface with Al₂O₃, r²SCAN bound the guest too weakly, by 57% of the measured size.", "clean_interface": {"method": "r²SCAN", "surface_cells_of_wire_and_partner": [15, 14], "angle_between_their_shortest_lattice_vectors_deg": 0.4, "wire_strain_percent": 0, "partner_principal_strains_percent": [1.4, -0.7], "wire_thickness_A": 13.5, "partner_thickness_A": 11.0, "wire_atoms_in_a_full_layer": 15, "wire_atoms_added_at_the_interface": 0, "wires_outer_layers": [{"atoms": 15, "spacing_from_the_partners_first_layer_A": 2.37}], "pairs_across_the_interface": {"Mo-N": {"shortest_A": 3.87}, "Mo-Ta": {"shortest_A": 2.72, "within_3.89_A": {"pairs_per_nm2": 53.2, "mean_A": 3.09}}}, "work_of_separation_J_m2": 5.8, "work_of_parting_one_layer_within_the_wire_J_m2": 6.04, "found_by": "learned potentials' searches over translations and the number of the wire's atoms, with the lowest forms relaxed in r²SCAN. The orientation and termination were chosen, and the interface was kept sharp."}, "in_the_perfect_crystal": [{"form": "in place of Mo", "r²SCAN": {"site_without_the_guest": {"neighbours": "14 Mo at a mean 2.91 Å", "Voronoi_volume_A3": 15.6}, "guest_to_neighbours_A": {"Mo": [2.73, 2.73, 2.73, 2.73, 2.73, 2.73, 2.73, 2.73, 3.15, 3.15, 3.15, 3.15, 3.15, 3.15]}, "guest_Voronoi_volume_A3": 15.7, "largest_move_of_the_host_A": 0.0, "guest_Bader_charge_e": -0.18}}], "at_the_interface": [{"form": "in place of Mo, 3.4 Å from the plane", "such_places_per_nm2": 0.95, "r²SCAN": {"site_without_the_guest": {"neighbours": "14 Mo at a mean 2.91 Å", "Voronoi_volume_A3": 15.6}, "guest_to_neighbours_A": {"Mo": [2.67, 2.72, 2.72, 2.73, 2.73, 2.74, 2.75, 2.77, 3.13, 3.13, 3.15, 3.15, 3.15, 3.16]}, "guest_Voronoi_volume_A3": 15.6, "largest_move_of_the_host_A": 0.01, "guest_Bader_charge_e": -0.17, "segregation_energy_eV": -0.01}}, {"form": "in place of Mo, 3.4 Å from the plane", "such_places_per_nm2": 0.95, "r²SCAN": {"site_without_the_guest": {"neighbours": "14 Mo at a mean 2.90 Å", "Voronoi_volume_A3": 15.6}, "guest_to_neighbours_A": {"Mo": [2.66, 2.71, 2.72, 2.73, 2.73, 2.74, 2.74, 2.78, 3.12, 3.14, 3.14, 3.14, 3.15, 3.16]}, "guest_Voronoi_volume_A3": 15.6, "largest_move_of_the_host_A": 0.01, "guest_Bader_charge_e": -0.17, "segregation_energy_eV": -0.01}}, {"form": "in place of Mo, 3.4 Å from the plane", "such_places_per_nm2": 0.95, "r²SCAN": {"site_without_the_guest": {"neighbours": "14 Mo at a mean 2.91 Å", "Voronoi_volume_A3": 15.6}, "guest_to_neighbours_A": {"Mo": [2.69, 2.72, 2.73, 2.73, 2.74, 2.74, 2.75, 2.75, 3.13, 3.14, 3.16, 3.16, 3.16, 3.17]}, "guest_Voronoi_volume_A3": 15.7, "largest_move_of_the_host_A": 0.01, "guest_Bader_charge_e": -0.17, "segregation_energy_eV": -0.01}}, {"form": "in place of Mo, 3.4 Å from the plane", "such_places_per_nm2": 0.95, "r²SCAN": {"site_without_the_guest": {"neighbours": "14 Mo at a mean 2.92 Å", "Voronoi_volume_A3": 15.7}, "guest_to_neighbours_A": {"Mo": [2.7, 2.72, 2.72, 2.73, 2.74, 2.74, 2.74, 2.75, 3.13, 3.13, 3.16, 3.17, 3.18, 3.18]}, "guest_Voronoi_volume_A3": 15.7, "largest_move_of_the_host_A": 0.01, "guest_Bader_charge_e": -0.18, "segregation_energy_eV": -0.01}}, {"form": "in place of Mo, 3.4 Å from the plane", "such_places_per_nm2": 0.95, "r²SCAN": {"site_without_the_guest": {"neighbours": "14 Mo at a mean 2.92 Å", "Voronoi_volume_A3": 15.7}, "guest_to_neighbours_A": {"Mo": [2.71, 2.72, 2.72, 2.72, 2.74, 2.74, 2.75, 2.75, 3.13, 3.13, 3.16, 3.17, 3.19, 3.19]}, "guest_Voronoi_volume_A3": 15.7, "largest_move_of_the_host_A": 0.01, "guest_Bader_charge_e": -0.18, "segregation_energy_eV": -0.01}}, {"form": "in place of Mo, 3.4 Å from the plane (the tightest site)", "such_places_per_nm2": 0.95, "r²SCAN": {"site_without_the_guest": {"neighbours": "14 Mo at a mean 2.91 Å", "Voronoi_volume_A3": 15.6}, "guest_to_neighbours_A": {"Mo": [2.67, 2.72, 2.73, 2.73, 2.73, 2.74, 2.75, 2.76, 3.13, 3.15, 3.15, 3.16, 3.16, 3.17]}, "guest_Voronoi_volume_A3": 15.7, "largest_move_of_the_host_A": 0.01, "guest_Bader_charge_e": -0.16, "segregation_energy_eV": 0.0}}, {"form": "in place of Mo, 3.4 Å from the plane", "such_places_per_nm2": 0.95, "r²SCAN": {"site_without_the_guest": {"neighbours": "14 Mo at a mean 2.91 Å", "Voronoi_volume_A3": 15.6}, "guest_to_neighbours_A": {"Mo": [2.68, 2.72, 2.73, 2.73, 2.73, 2.73, 2.74, 2.76, 3.12, 3.13, 3.14, 3.15, 3.15, 3.16]}, "guest_Voronoi_volume_A3": 15.6, "largest_move_of_the_host_A": 0.01, "guest_Bader_charge_e": -0.17, "segregation_energy_eV": 0.0}}, {"form": "in place of Mo, 1.2 Å from the plane (the roomiest site)", "such_places_per_nm2": 0.95, "r²SCAN": {"site_without_the_guest": {"neighbours": "10 Mo at a mean 2.92 Å and 4 Ta at a mean 3.14 Å", "Voronoi_volume_A3": 16.6}, "guest_to_neighbours_A": {"Mo": [2.72, 2.72, 2.73, 2.75, 2.76, 2.77, 3.15, 3.16, 3.19, 3.21], "Ta": [2.82, 2.85, 3.45, 3.45]}, "guest_Voronoi_volume_A3": 16.6, "largest_move_of_the_host_A": 0.01, "guest_Bader_charge_e": -0.31, "segregation_energy_eV": 0.02}}], "lowest_form": {"segregation_energy_eV": {"r²SCAN": -0.01, "PBEsol": 0.0, "RPBE": 0.0}, "agreement": "In r²SCAN, PBEsol and RPBE the value is within 0.05 eV of zero."}, "cohesion": {"method": "The cell is parted between its two materials by 13 Å of vacuum, with a dipole correction, and relaxed. The change in the work of separation is the guest's energy on the faces less that in its lowest form at the interface (Rice and Wang's measure), so a positive one strengthens it and a negative one embrittles it. This is ideal brittle parting, with no plasticity, and it matters only as far as the guest gathers there. r²SCAN relaxed 5 of the potential's forms on the faces. The two materials stay joined at the cell's second interface.", "lab_check": "This sort missed its lab check, of the sign of a guest's effect on adhesion. With the guest in the lowest form that counted on either face, r²SCAN (in some cases r²SCAN+rVV10) had the right sign in 12 of 13 cases where it lowers a measured adhesion, and in 6 of 11 where it raises one (3 of 11 before we found values on oxides' faces unsound, and stopped counting them). With the guest kept on the wire's face those were 9 of 13 and 9 of 11. Most of the measurements are loose, and a bare face can be far more reactive than a real one.", "doubts": ["Some of these results are doubtful; see the notes after them."], "with_the_guest_on_the_face_of_the_wire": {"form": "in place of Mo, 2.1 Å beneath the outermost plane of the face of Mo", "r²SCAN": {"site_without_the_guest": {"neighbours": "14 Mo at a mean 2.89 Å", "Voronoi_volume_A3": 15.3}, "guest_to_neighbours_A": {"Mo": [2.66, 2.66, 2.73, 2.73, 2.73, 2.73, 2.74, 2.74, 3.08, 3.08, 3.15, 3.15, 3.15, 3.16]}, "guest_Voronoi_volume_A3": 15.4, "largest_move_of_the_host_A": 0.02, "guest_Bader_charge_e": -0.09, "change_in_work_function_eV": 0.0, "segregation_energy_eV": 0.01}, "change_in_work_of_separation_eV_per_guest": {"r²SCAN": 0.02, "PBEsol": 0.02, "RPBE": 0.02}, "at_this_coverage": {"r²SCAN": {"J_m2": 0.0, "percent_of_the_clean_work": 0.1}}, "agreement": "In r²SCAN, PBEsol and RPBE the value is within 0.05 eV of zero."}, "with_the_guest_on_the_face_of_the_other_material": {"form": "added, 1.9 Å beyond the outermost plane of the face of TaN", "r²SCAN": {"guest_to_neighbours_A": {"Ta": [2.56, 2.56, 2.58]}, "largest_move_of_the_host_A": 0.06, "guest_Bader_charge_e": -0.68, "change_in_work_function_eV": -0.56, "segregation_energy_eV": 1.63}, "change_in_work_of_separation_eV_per_guest": {"r²SCAN": 1.64, "PBEsol": 2.02, "RPBE": 1.54}, "at_this_coverage": {"r²SCAN": {"J_m2": 0.25, "percent_of_the_clean_work": 4.3}}, "agreement": "The methods agree on the sign. In r²SCAN, PBEsol and RPBE it raises the work of this parting, which isn't the easiest. They span 0.48 eV, or 24% of the largest."}, "notes_on_the_results": {"doubts": ["In r²SCAN, on the faces, the cell without the guest is magnetic, which may be an artefact."]}}, "structure": {"about": "The lowest form at the interface, relaxed in r²SCAN, in Å, from the guest outwards. The interface is normal to z.", "cell": [[0.0, 7.718, 0.0], [-13.643, 0.0, 0.0], [-0.869, -1.413, 24.556]], "atoms": "W 0.00 0.00 0.00; Mo 0.92 1.20 2.20; Mo -2.72 0.03 0.03; Mo -0.91 -1.27 -2.23; Mo 0.91 -2.58 -0.02; Mo -0.91 2.58 0.02; Mo 2.74 0.00 -0.03; Mo 0.91 1.30 -2.24; Mo -0.88 -1.34 2.26; Mo -1.81 -2.55 0.03; Mo 1.81 -1.35 2.16; Mo 1.82 2.57 -0.02; Mo -1.81 1.31 -2.22; Mo 1.81 -1.27 -2.24; Mo -1.79 1.27 2.26; Mo -3.63 -1.26 -2.22; Mo 3.64 1.28 2.20; Mo -3.63 -1.20 2.27; Mo 3.65 -2.56 -0.05; Mo -3.62 2.61 0.03; Mo 0.00 3.87 -2.23; Mo 3.64 1.31 -2.24; Mo 0.00 0.02 -4.48; Mo 0.03 -3.94 2.23; Ta 0.19 -0.32 4.59; Mo -4.53 -2.53 0.02; Mo -2.71 -3.82 2.27; Mo -4.53 1.32 -2.22; Mo 4.55 -1.27 2.22; Mo 2.72 -3.89 2.16; Mo 4.56 -1.26 -2.24; Mo -2.72 3.88 -2.22; Mo 2.73 0.01 -4.47; Mo -2.72 0.03 -4.48; Ta -0.78 2.39 4.59; Mo 0.91 -2.56 -4.48; Mo 4.55 2.60 -0.05; Mo 2.72 3.88 -2.25; Mo -0.91 2.60 -4.48; Mo -4.54 1.41 2.25; Ta -2.71 0.06 4.59; Ta 2.14 1.89 4.60; Mo -5.44 0.05 0.01; Mo 5.46 0.04 -0.04; Mo -1.81 -2.54 -4.48; Mo 1.82 2.59 -4.48; Ta -1.74 -2.63 4.60; Ta 3.11 -0.91 4.61; Ta 1.17 -3.06 4.59; N 0.53 1.26 6.08; Mo 3.64 -2.55 -4.46; Mo -3.62 2.61 -4.47; N -1.41 -0.98 6.07; N 1.50 -1.48 6.08; Ta -3.67 2.76 4.59; N -2.38 1.74 6.07; Mo -6.35 -1.16 2.19; Mo -6.35 -1.26 -2.23; Mo -4.53 -2.54 -4.46; Mo 6.37 -2.53 -0.02; Mo -6.35 2.62 0.00; Mo 4.55 2.60 -4.46; Mo 6.38 1.37 2.18; Mo 6.39 1.31 -2.24; Mo 0.91 1.29 -6.71; Ta -4.64 -2.25 4.59; Mo -0.90 -1.26 -6.73; Ta 5.07 1.16 4.61; Mo -5.45 -3.72 2.23; N 3.44 0.70 6.08; Mo 5.46 -3.82 2.20; Mo -5.44 0.03 -4.46; Mo -5.44 3.89 -2.22; Mo 5.47 0.02 -4.46; Mo 1.82 -1.29 -6.70; Mo 5.47 3.88 -2.24; Mo -1.81 1.32 -6.73; N -0.44 -3.71 6.08; Ta 4.09 -3.73 4.61; Ta -5.62 0.49 4.58; N 2.46 3.47 6.08; N -4.33 -0.51 6.06; Ta 0.20 -0.42 7.49; N -3.36 -3.25 6.07; Mo 3.65 1.28 -6.68; Mo -3.62 -1.24 -6.71; Mo 0.00 3.87 -6.73; Ta 6.05 -1.66 4.60; N 4.41 -2.09 6.07; Ta -0.77 2.33 7.49; Ta -2.72 0.09 7.49; Ta 2.15 1.79 7.49; Ta -1.75 -2.65 7.49; Ta 3.12 -0.98 7.49; Mo 4.56 -1.28 -6.66; Mo -6.35 2.60 -4.46; Mo 2.73 3.86 -6.69; Mo 6.38 -2.55 -4.46; Mo -4.53 1.33 -6.70; Ta 1.17 -3.17 7.49; Mo -2.71 3.90 -6.72; N -5.31 2.23 6.05; N 5.39 2.84 6.06; Ta -6.60 3.26 4.59; N 6.38 0.04 6.05; Ta -3.69 2.83 7.49; Mo 0.03 -0.03 -8.96; N 0.53 1.23 8.93; Ta -4.67 -2.15 7.48; N -1.42 -1.00 8.93; Ta 5.07 1.20 7.49; N -6.29 -2.73 6.04; N 1.50 -1.52 8.93; Mo -6.36 -1.25 -6.66; Mo 2.74 -0.08 -8.88; Mo 6.38 1.31 -6.65; Ta 4.10 -3.75 7.49; Mo -2.72 0.11 -8.96; Mo 0.94 -2.64 -8.95; Mo -0.89 2.60 -8.97; Ta -5.64 0.61 7.48; N -2.39 1.74 8.93; Mo 1.84 2.49 -8.92; Mo 5.47 3.88 -6.65; Mo -5.44 3.91 -6.68; Mo -1.81 -2.50 -8.97; N 3.45 0.68 8.93; N -0.45 -3.74 8.93; Ta 6.05 -1.58 7.49; Mo 3.63 -2.63 -8.86; N -4.34 -0.49 8.93; Mo -3.63 2.71 -8.93; N -3.37 -3.23 8.93; N 4.43 -2.09 8.93; N 2.48 -4.28 8.93; Mo -4.53 -2.44 -8.90; Mo 4.54 2.55 -8.88; Ta 0.20 -0.42 10.37; Mo -5.44 0.10 -8.88; Mo 5.45 0.00 -8.91; Ta -6.62 3.37 7.48; N -5.32 2.27 8.93; Ta -0.77 2.32 10.37; Ta -2.72 0.08 10.38; Ta 2.15 1.79 10.37; N 5.40 2.85 8.93; Ta -1.75 -2.66 10.38; Ta 3.12 -0.97 10.37; Ta 1.17 -3.17 10.37; N 6.38 0.08 8.93; Mo -6.36 2.62 -8.89; N -6.29 -2.69 8.93; Mo 6.37 -2.56 -8.91; Ta -3.69 2.82 10.38; Ta 1.07 1.06 -11.29; Ta -0.87 -1.26 -11.29; Ta -1.83 1.43 -11.29; Ta -4.67 -2.15 10.38; Ta 2.04 -1.66 -11.29; Ta 5.07 1.20 10.37; Ta 4.10 -3.74 10.37; Ta -5.64 0.61 10.38; N 0.53 1.26 11.79; Ta 0.10 3.76 -11.29; N -1.41 -1.00 11.79; Ta -3.77 -0.85 -11.28; N 1.50 -1.49 11.78; Ta 3.98 0.52 -11.30; Ta 6.05 -1.57 10.37; Ta 3.01 3.31 -11.29; N -2.38 1.72 11.79; N 3.44 0.71 11.78; Ta -2.80 4.14 -11.28; N -0.44 -3.73 11.79; Ta -4.75 1.90 -11.28; Ta 4.96 -2.28 -11.31; N -4.33 -0.53 11.81; N -3.36 -3.26 11.80; N 4.41 -2.07 11.78; N 2.47 -4.24 11.78; Ta -5.74 -3.02 -11.29; Ta 5.94 2.62 -11.31; Ta -6.62 -4.34 10.38; N -5.31 2.23 11.82; Ta 6.92 -0.21 -11.30; N 5.39 2.86 11.79; N 6.37 0.06 11.80; N -6.29 -2.72 11.81"}, "run_times": ["relaxations with the learned potential PET-MAD, which propose the guest's sites, 3 runs (128 to 188 atoms): 114 to 237 s each on 16 vCPUs (AMD EPYC).", "r²SCAN relaxation, 4 runs (128 to 129 atoms): 151 to 789 s each on 8 vCPUs (AMD EPYC).", "r²SCAN single point, with a search for lower electronic states, in the DFT code, 3 runs (128 to 188 atoms): 31 to 348 s each on one H200.", "PBEsol stresses of the perfect crystal, for its lattice, in the DFT code (1 atoms): 5 s on 16 vCPUs (AMD EPYC).", "PBEsol single point, with a search for lower electronic states, in the DFT code, 3 runs (128 to 188 atoms): 269 to 728 s each on 16 vCPUs (AMD EPYC).", "RPBE stresses of the perfect crystal, for its lattice, in the DFT code (1 atoms): 4 s on 16 vCPUs (AMD EPYC).", "RPBE single point, with a search for lower electronic states, in the DFT code, 3 runs (128 to 188 atoms): 164 to 652 s each on 16 vCPUs (AMD EPYC).", "r²SCAN relaxation, 25 runs (188 to 189 atoms): 260 to 885 s each on 16 vCPUs (AMD EPYC, Intel Xeon).", "r²SCAN single point, with a search for lower electronic states, in the DFT code, 9 runs (188 atoms): 1,672 to 3,601 s each on 16 vCPUs (AMD EPYC, Intel Xeon).", "PBEsol single point, with a search for lower electronic states, in the DFT code, 2 runs (188 atoms): 36 to 40 s each on one H200.", "RPBE single point, with a search for lower electronic states, in the DFT code, 2 runs (188 atoms): 43 to 45 s each on one H200.", "r²SCAN single point, with a search for lower electronic states, in the DFT code, 2 runs (188 to 189 atoms): 120 to 167 s each on one H100.", "PBEsol single point, with a search for lower electronic states, in the DFT code, 2 runs (188 to 189 atoms): 41 to 68 s each on one H100.", "RPBE single point, with a search for lower electronic states, in the DFT code, 2 runs (188 to 189 atoms): 62 to 75 s each on one H100."]}